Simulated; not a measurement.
{"formula": "InAl7N8", "space_group": "Cm", "property": "point defect", "of": {"defect": "Mg on In's site"}, "method": {"name": "DD-RSH-CAM supercell at one k-point, with the atoms relaxed from where r²SCAN left them after a search in PBEsol, and corrected for its size, with r²SCAN's changes of energy in a larger supercell of 128 atoms", "program": "VASP 6.6.1, with our DFT code for the band gap and the permittivities, and pydefect 0.10.1 for the correction", "known_error": "Four deep acceptors' levels were 0.4 to 1.2 eV deeper than measured; those tests had no larger supercell and no relaxation in the hybrid."}, "notes": ["Charges from +1 to −1 were calculated, in a supercell of 64 atoms whose images lie 9.8 Å apart. There, at one mean-value k-point, away from Γ, VASP relaxed 14 defect structures with PBEsol, and then, with r²SCAN, the best at each charge that the defect held. A relaxation stops, often at its first step in the second functional, once it is predicted to gain under 4 meV more in the first or 8 meV in the second, and that gain is counted. One that runs out of steps may have up to 50 meV left. The size correction (after Kumagai and Oba) uses a static permittivity of 8.2 to 9.5 by axis.", "Only the nearest neighbours are listed, so longer bonds may be left out.", "The remaining notes are on the crystal's structure and ground state.", "The gap in r²SCAN is typically 20 to 30% too narrow, by our tests."], "structure": {"cell": {"a": 10.17, "b": 6.314, "c": 7.463, "beta": 132.77}, "sites": [["In", "2a", 0, 0, 0], ["Al", "2a", 0.0872, 0, 0.6678], ["Al", "2a", 0.5007, 0, 0.0077], ["Al", "2a", 0.5767, 0, 0.6676], ["Al", "4b", 0.2497, 0.2528, 0.5039], ["Al", "4b", 0.3372, 0.2498, 0.1753], ["N", "2a", 0.2086, 0, 0.0022], ["N", "2a", 0.277, 0, 0.6696], ["N", "2a", 0.6919, 0, 0.0059], ["N", "2a", 0.7505, 0, 0.6437], ["N", "4b", 0.0273, 0.2674, 0.1858], ["N", "4b", 0.4389, 0.2528, 0.5055]], "relaxed_in": "r²SCAN", "starting_structure": "an ordered model of a disordered alloy, made by putting other elements into a structure from the Materials Project or the Crystallography Open Database and relaxing it with the learned potential PET-OMat"}, "values": {"host_band_gap_eV": 5.28, "stable_charges": [0, -1], "further_charges_may_be_stable": true, "transition_levels": [{"charges": "0/-1", "above_valence_band_eV": 1.23, "below_conduction_band_eV": 4.05}], "capture_of_a_carrier": {"charge_before": 0, "captures": "electron", "zero_phonon_line_eV": 4.05, "relaxation_energy_eV": 0.85, "mean_phonon_energy_meV": 71, "huang_rhys_factor": 12.0, "classical_barrier_to_nonradiative_capture_eV": 3.0, "emission_peak_if_radiative_eV": 3.2, "emission_width_at_300_K_eV": 0.62}}, "ground_state": {"method": "r²SCAN", "program": "our DFT code", "energy_above_hull_meV_per_atom": 46, "magnetic_order": "none"}, "notes_on_the_results": {"notes": ["VASP then relaxed the perfect cell and three of the defect's structures in DD-RSH-CAM, on the same lattice. The perfect cell's atoms moved by up to 0.01 Å, which gained 0.01 eV, and the defect's structures were given the same moves beforehand. The valence-band top is the perfect cell's highest level, moved by r²SCAN's step from its k-point to the true top. The gap of 5.28 eV is DD-RSH-CAM's by our DFT code on r²SCAN's structure, plus the 0.02 eV by which relaxing widened it at the cell's k-point. DD-RSH-CAM's share of exact exchange falls from 100% at short range to 22% at long range, which is the inverse of the crystal's electronic permittivity, and is half way between at 0.3 Å.", "With r²SCAN, VASP also relaxed the states that are stable or nearly so in a larger supercell, of 128 atoms whose images lie 12.0 Å apart, and corrected them likewise. That changed their energies by +0.05 eV at 0 and −0.01 eV at −1. DD-RSH-CAM wasn't run in that cell, and its energies at those charges are given the same changes.", "As the Fermi level rises through the gap, the defect's charge goes from 0 to −1. (0/−1) lies 1.23 eV above the valence-band top and 4.05 eV below the conduction-band bottom. No positive state was found to be stable in the gap (but no starting structure put a second hole into the first one's distortion).", "Counting from the valence-band top, the study from r²SCAN's energies, in HSE06's gap of 4.5 eV, has (0/−1) at 0.96 eV. That puts (0/−1) 3.57 eV below HSE06's conduction-band bottom. That study's energy at a charge of 0 isn't plain r²SCAN's, whose self-interaction tends to spread a carrier. The trapped hole's energy is taken from its orbital, as calculated in the same structure without that carrier.", "At a charge of −1, it has 4 N at 2.00 to 2.05 Å, where In had 4 N at 2.08 to 2.11 Å. At a charge of 0, with one unpaired electron and 66% of the atoms' spin on one N, it has 4 N at 1.98 to 2.17 Å, where In had 4 N at 2.08 to 2.11 Å.", "At a charge of +1 it can rearrange, but the best such structure that was found misses being stable by 0.61 eV where it comes nearest: it has 4 N at 1.94 to 1.97 Å, where In had 4 N at 2.08 to 2.11 Å, and lies 0.3 Å off the site, and 2 N atoms have moved 0.9 Å off their sites.", "The defect's own relaxation in DD-RSH-CAM gained 0.02 eV at +1, 0.04 eV at 0 and 0.00 eV at −1. With self-interaction taken out, the study in r²SCAN traps a hole 0.96 eV from the valence-band top, at a charge of 0. Methods can differ by half an eV or more on such a carrier, even on one structure.", "At a charge of 0 the defect can capture an electron from the conduction-band bottom, which frees 4.05 eV. The atoms then move, by 1.2 amu^½ Å in mass-weighted distance, and give 0.85 eV to phonons, so the emission peaks at 3.20 eV. Of that relaxation, 0.21 eV is the correction for the cell's size, mostly for the ions' polarisation beyond it. The motion and its forces are only those within the cell. By the forces that set off that motion, the phonons' mean energy is 71 meV, and so the Huang–Rhys factor is 12. That makes the band 0.58 eV wide at half its height in the cold, and 0.62 eV at 300 K. The two states' parabolas cross 3.0 eV up, which is the classical barrier to capture without light. Any error in DD-RSH-CAM's gap passes into these energies. Stiff modes rule the phonons' mean energy, so the Huang–Rhys factor is a lower bound. This hybrid's light wasn't checked against measurement."]}, "run_times": {"this_property": ["Our DFT code, r²SCAN DFPT permittivity and Born charges with their ground state (16 atoms, 63 k-points, 63-point k-mesh for the density and further k-points of its own for the field's response): 12 s on 16 vCPUs (AMD EPYC).", "Our DFT code, RPA@r²SCAN dielectric matrix at one q-point with its ground state (16 atoms, 4 k-points, 734 empty bands, 150 eV screening cutoff): 17 s on 16 vCPUs (AMD EPYC).", "Our DFT code, DD-RSH-CAM single point (16 atoms, 32 k-points): 27 s on 16 vCPUs (AMD EPYC).", "Our DFT code, r²SCAN single point (16 atoms, 63 k-points): 10 s on 4 vCPUs (AMD EPYC).", "Our DFT code, HSE06 single point (16 atoms, 32 k-points): 27 s on 16 vCPUs (AMD EPYC).", "Our DFT code, r²SCAN single point with band energies (16 atoms, 108 k-points, bands at 4 k-points): 10 s on 4 vCPUs (AMD EPYC).", "Our DFT code, r²SCAN DFPT Γ-point phonons, permittivity and Born charges with their ground state (16 atoms, 63 k-points, 63-point k-mesh for the density and further k-points of its own for the field's response): 34 s on 16 vCPUs (Intel Xeon).", "pydefect, finite-size charge corrections, 22 runs: 2 to 4 s each on 4 vCPUs, summing to 54 s.", "Its runs, timed or not, include those on the perfect crystal, and the semilocal search for the defect's structures."]}}